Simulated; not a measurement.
{"material": "Fm-3m HfO₂(110), distorted by relaxation, on Fm-3m TiN(100)", "what": "A dielectric film's permittivity, and the inverse capacitance of its ideal interface, calculated in r²SCAN+rVV10", "check_against_measurements": "The interface capacitance from this method failed its check against measurements, so it is only an ideal, abrupt interface's and shouldn't be taken for a real device's. On six measured capacitors it did worse than guessing, being about 60 m²/F too low for two of amorphous Al₂O₃, for which sapphire stood in, and from 7 too low to 9 too high for the others. The permittivities were far better than guessing, but also missed the bars that were set beforehand: the static one through a few crystals with soft modes, and the electronic one narrowly.", "cell": {"method": "Both lattices are from r²SCAN+rVV10 in VASP, and the electrode is strained to fit the film. This is the pair's smallest fit, whose faces needn't be those that would grow. The learned potential PET-MAD, with D3's dispersion, relaxed 32 placings and chose the endings and how the two lie. r²SCAN+rVV10 in our DFT code then relaxed the stack to 0.01 eV/Å, within any symmetry that it nearly had, and with the electrode's last 3 Å held where that potential left it. The DFT runs have no spin. It wasn't searched for unstable modes, and nothing tests whether the two would react.", "film": {"bulk_lattice_lengths_A": [5.038, 5.038, 5.038], "atoms": 108, "thickness_between_outer_atoms_A": 20.5, "plane_at_the_interface_before_relaxing": "3 Hf and 6 O"}, "electrode": {"bulk_lattice_lengths_A": [4.233, 4.233, 4.233], "atoms": 60, "thickness_between_outer_atoms_A": 8.7, "plane_at_the_interface_before_relaxing": "6 Ti and 6 N", "strain_in_the_plane": "+3.1% and −2.8%"}, "shortest_distance_across": "2.02 Å, from the electrode's Ti to the film's O"}, "warnings": ["Some of these results are doubtful; see the notes after them."], "definitions": "The permittivity is along the film's normal. For a film of thickness t, 1/C per area is t/(ε ε₀) plus this one interface's inverse capacitance, and a capacitor's other interface adds its own. t counts from where the film would begin if all its atoms had the density of its middle, and each Å by which that plane is moved into the film adds 11.29/ε m²/F. A negative value only means that the film acts thinner than t. The added oxide thickness is the same quantity in Å of SiO₂. The electrode's imperfect screening is included. A small part of that, the Fermi level's rise within its bands, was worked out from its levels outside the program. Here t counts from 1.44 Å above the electrode's highest atom. Our DFT code's own output counts t from the input's dielectric_boundary, midway between the two sides, and lacks that small part, so it prints another value.", "with_relaxed_ions": {"method": "r²SCAN+rVV10, on 4×3 k-points with 0.15 eV of Gaussian smearing. A charged sheet over the film draws in 3×10¹² electrons per cm², and the values come from a straight line through the potential's change in the film. The ions relax in its field, at 0 K, with the film free along its normal and in shear but clamped in its plane. Constant forces cancel those that the first relaxation left.", "program": "Our DFT code (PAW, 500 eV)", "known_error": "The permittivity was a median of 4% from measurements at room temperature, on 39 crystals, but four of the five measured above 30 came out 18 to 110% too high. The inverse capacitance failed its check, and in trials on about 40 stacks a thicker film, a tighter relaxation or an electrode's finer k-mesh moved it by up to 0.8 m²/F, but for one that then fell into another structure.", "warnings": ["Some of these results are doubtful; see the notes after them."], "why_null": "The film is too thin or uneven for one permittivity, which varies by 39% in its middle.", "errors_from_the_lines_bend_and_any_leak_alone": {"permittivity": 30.0, "inverse_capacitance_m2_per_F": 0.7}, "static_permittivity": null, "inverse_interface_capacitance_m2_per_F": 2.1, "added_oxide_thickness_A": 0.7, "notes_on_the_results": {"warnings": ["The gate stack's results may be inaccurate because the permittivity varies by 39.4% near the middle of the film. Use a thicker film of one material.", "So high a permittivity rests on a soft mode, and is very sensitive to the lattice and the temperature."]}}, "with_frozen_ions": {"method": "r²SCAN+rVV10, on 4×3 k-points with 0.15 eV of Gaussian smearing. A charged sheet over the film draws in 3×10¹² electrons per cm², and the values come from a straight line through the potential's change in the film. The ions are frozen.", "program": "Our DFT code (PAW, 500 eV)", "known_error": "The permittivity was 5% too high on average, against 36 measured crystals. This inverse capacitance wasn't compared with measurements. A k-mesh twice as fine moved it by up to 0.3 m²/F on ten electrodes. VASP repeated it within 0.5 on five of the six stacks that had a value in both codes.", "errors_from_the_lines_bend_and_any_leak_alone": {"permittivity": 0.02, "inverse_capacitance_m2_per_F": 0.1}, "electronic_permittivity": 4.95, "inverse_interface_capacitance_m2_per_F": 2.2, "added_oxide_thickness_A": 0.8}, "bulk_crystal": {"method": "The dielectric response of the film's bulk crystal in r²SCAN+rVV10, along the film's normal, at 0 K and in a fixed cell", "program": "our DFT code", "known_error": "Against measurements, the electronic value was 5% too high on average (41 crystals). The static one was a median of 5% off (43), but up to 60% too high where a mode is soft, and over three times too high in rutile.", "pressure_at_this_lattice_GPa": 1.4, "static_permittivity": 31.9, "electronic_permittivity": 4.93}, "structure": {"about": "As relaxed above. The first 108 atoms are the film's.", "cell_in_the_plane_A": [[3.562, 5.038], [-7.125, 5.038]], "symbols": "Hf O O Hf O O Hf O O Hf O O Hf O O Hf O O Hf O O Hf O O Hf O O Hf O O Hf O O Hf O O Hf O O Hf O O Hf O O Hf O O Hf O O Hf O O Hf O O Hf O O Hf O O Hf O O Hf O O Hf O O Hf O O Hf O O Hf O O Hf O O Hf O O Hf O O Hf O O Hf O O Hf O O Hf O O Hf O O Hf O O Ti N Ti N Ti N Ti N Ti N Ti N Ti N Ti N Ti N Ti N Ti N Ti N Ti N Ti N Ti N Ti N Ti N Ti N Ti N Ti N Ti N Ti N Ti N Ti N Ti N Ti N Ti N Ti N Ti N Ti N", "positions_A": "-1.76 7.09 36.62; -3.54 8.36 36.90; 0.02 5.96 36.96; 0.02 4.62 35.35; -1.76 5.77 35.10; -5.32 3.29 35.05; -1.76 7.60 33.07; -3.54 4.07 33.28; -3.54 6.61 33.13; -3.54 5.14 31.51; -1.77 6.20 31.37; -5.33 3.70 31.41; -1.76 7.73 29.57; -3.55 9.22 29.63; 0.02 6.70 29.60; -3.54 5.24 27.84; -1.75 6.28 27.82; -1.76 8.80 27.82; -1.75 7.75 26.02; -3.55 9.24 26.01; -3.53 6.73 26.05; -3.50 5.20 24.19; -1.74 6.29 24.28; -1.71 8.81 24.24; -1.78 7.78 22.49; -3.51 9.24 22.47; -3.49 6.70 22.52; -3.56 5.01 20.42; -1.79 6.18 20.46; -1.82 8.72 20.64; -1.77 7.61 18.86; -3.65 9.05 18.75; -3.61 6.51 18.82; -3.53 5.46 16.92; -1.58 6.61 17.02; -5.55 5.00 16.57; -5.32 7.09 36.62; 0.02 3.33 36.90; -3.54 5.96 36.96; -3.54 4.63 35.35; -5.32 5.77 35.10; 1.80 3.29 35.05; 1.81 2.57 33.07; -3.54 9.11 33.28; 0.03 1.57 33.13; 0.02 0.11 31.50; -5.32 6.20 31.38; 1.80 3.70 31.41; 1.80 2.69 29.57; 0.02 4.18 29.63; -3.54 6.71 29.57; 0.02 0.18 27.84; -5.34 6.28 27.80; 1.80 3.76 27.81; 1.81 2.71 26.02; 0.00 4.21 26.02; 0.00 1.69 25.98; 0.01 0.23 24.23; -5.30 6.27 24.26; 1.76 3.77 24.23; 1.87 2.65 22.52; -0.11 4.18 22.39; 0.07 1.68 22.47; -3.52 10.21 20.59; -5.26 6.22 20.69; 1.86 3.70 20.74; -5.32 7.65 19.09; 0.20 4.13 18.89; 0.09 1.60 18.99; 3.15 4.50 16.69; -3.93 7.47 16.51; 1.09 3.85 16.50; -1.76 2.05 36.62; -3.54 3.33 36.90; 0.02 0.92 36.96; -3.54 9.66 35.35; 1.80 5.77 35.10; -1.76 3.29 35.05; -1.76 2.56 33.07; 0.02 4.07 33.28; 0.02 6.61 33.12; 0.02 5.15 31.50; -1.76 1.16 31.38; -1.76 3.70 31.41; -1.76 2.69 29.56; -3.54 4.19 29.63; 0.02 1.66 29.60; 0.03 5.23 27.84; -1.75 1.24 27.83; -1.76 3.76 27.82; -1.77 2.74 26.01; -3.53 4.21 26.03; 0.04 6.71 26.03; 0.00 5.21 24.22; -1.79 1.24 24.15; -1.79 3.74 24.21; -1.77 2.68 22.36; -3.51 4.19 22.37; -0.04 6.70 22.37; 0.05 5.24 20.67; 1.85 6.15 20.83; -1.90 3.63 20.43; -1.59 2.70 18.57; -4.00 4.12 18.58; 0.17 6.70 18.92; 0.03 5.38 17.24; 1.98 6.23 17.07; -1.82 4.14 17.21; -3.83 7.43 6.18; -1.76 7.85 6.00; -1.76 7.85 8.17; -3.83 7.43 8.16; -3.83 7.43 10.26; -1.76 7.85 10.27; -1.77 7.87 12.35; -3.83 7.43 12.37; -3.83 7.42 14.49; -1.74 7.87 14.42; -1.46 5.75 6.18; 0.62 6.17 6.00; 0.62 6.17 8.17; -1.46 5.75 8.16; -1.46 5.75 10.26; 0.62 6.17 10.28; 0.62 6.14 12.39; -1.46 5.76 12.38; -1.44 5.81 14.38; 0.58 6.17 14.59; 0.92 4.07 6.18; 2.99 4.49 6.00; 2.99 4.49 8.17; 0.92 4.07 8.16; 0.92 4.08 10.26; 2.99 4.49 10.29; 3.00 4.48 12.43; 0.92 4.06 12.39; 0.84 3.98 14.50; 3.02 4.53 14.55; -5.62 4.91 6.18; -3.54 5.33 6.00; -3.54 5.33 8.17; -5.62 4.91 8.16; -5.61 4.92 10.26; -3.54 5.33 10.29; -3.55 5.36 12.44; -5.62 4.92 12.38; -5.54 4.94 14.48; -3.47 5.32 14.69; -3.24 3.23 6.18; -1.16 3.65 6.00; -1.16 3.65 8.17; -3.24 3.23 8.16; -3.24 3.24 10.28; -1.16 3.65 10.27; -1.14 3.66 12.37; -3.24 3.23 12.38; -3.23 3.19 14.36; -1.17 3.64 14.48; -0.87 1.55 6.18; 1.21 1.97 6.00; 1.21 1.97 8.17; -0.87 1.55 8.16; -0.88 1.55 10.27; 1.21 1.97 10.27; 1.22 1.98 12.36; -0.87 1.55 12.38; -0.90 1.62 14.40; 1.19 1.96 14.42"}, "notes_on_the_results": {"warnings": ["In the film's middle, bonds have changed by 0.11 Å rms and the spacing by +0.8%. So it is no longer quite the named crystal."]}, "run_times": ["structure search with the learned potential PET-MAD and D3 (168 atoms): 456 s on 16 vCPUs (Intel Xeon).", "r²SCAN+rVV10 relaxation of the stack in our DFT code (168 atoms): 850 s on 32 vCPUs (AMD EPYC).", "r²SCAN+rVV10 gating of the stack with frozen ions in our DFT code (168 atoms): 585 s on 32 vCPUs (AMD EPYC).", "r²SCAN+rVV10 gating of the stack with relaxed ions in our DFT code (168 atoms): 4,295 s on 60 vCPUs (Intel Xeon).", "r²SCAN+rVV10 dielectric response of the bulk crystal in our DFT code (3 atoms): 16 s on 16 vCPUs (AMD EPYC)."]}